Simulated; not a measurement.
{"formula": "Li3Mg2RuO6", "space_group": "C2/m", "property": "magnetic ordering temperature, exchange couplings and magnons", "method": {"name": "r²SCAN fit to collinear orders' energies, with a classical Monte Carlo", "program": "The DFT code and UppASD 6.0.2", "known_error": "On insulators in our tests, it came within a quarter of the measured ordering temperature for 8 of 17, and was mostly too high."}, "notes": ["These values belong to the calculated collinear order, which may well not be the real one, and another order would have others.", "The couplings are from the energies of collinear orders, with the relaxed crystal held. 10 runs were made, in cells of up to 24 atoms. The k-meshes have 48 to 50 points.", "They are fitted to E = −Σ J e·e over pairs of unit vectors, so a positive J favours parallel spins. There are 5 couplings, out to 6.6 Å, which take in those of longer bonds. They have as many terms as there are energies, so nothing tests the fit.", "The model leaves out anisotropy, which can hold a collinear order against a small gain.", "The Curie–Weiss temperature is much rougher than an ordering temperature, and can have the wrong sign where couplings compete.", "A coupling's neighbours are the number of such pairs that an atom of its first site has, on average.", "With the same couplings, quantum spins S would have mean-field and Curie–Weiss temperatures (S + 1)/S times as large as these classical ones.", "The remaining notes are on the crystal's structure and ground state.", "A non-collinear magnetic order, of which none was calculated, may be lower.", "r²SCAN can choose the wrong magnetic order, or give one to a crystal that really has none."], "caution": "Some of these results are doubtful; see the notes after them.", "structure": {"cell": {"a": 5.128, "b": 8.882, "c": 5.101, "beta": 109.62}, "sites": [["Li", "2a", 0, 0, 0], ["Li", "4g", 0, 0.3383, 0], ["Mg", "4h", 0, 0.1669, 0.5], ["Ru", "2d", 0, 0.5, 0.5], ["O", "4i", 0.2585, 0, 0.7282], ["O", "8j", 0.2351, 0.3413, 0.7308]], "relaxed_in": "r²SCAN", "starting_structure": "a calculated one from the Alexandria database"}, "values": {"neel_temperature_K": null, "mean_field_temperature_K": null, "curie_weiss_temperature_K": -106, "model_keeps_the_order": false, "magnon_bandwidth_meV": null, "mean_spins_with_what_they_induce_μB": {"Ru": 3.0}, "chief_couplings": [{"pair": "Ru–Ru", "distance_Å": 5.1, "neighbours": 2, "spins": "opposed", "J_meV": -0.94}, {"pair": "Ru–Ru", "distance_Å": 5.13, "neighbours": 2, "spins": "parallel", "J_meV": -3.94}, {"pair": "Ru–Ru", "distance_Å": 5.13, "neighbours": 4, "spins": "opposed", "J_meV": -3.65}, {"pair": "Ru–Ru", "distance_Å": 5.89, "neighbours": 2, "spins": "opposed", "J_meV": -1.13}, {"pair": "Ru–Ru", "distance_Å": 6.6, "neighbours": 4, "spins": "parallel", "J_meV": -0.22}]}, "measured": ["Measured on Li3Mg2RuO6 (ordered NaCl type, Fddd): Curie-Weiss temperature -109 K (Curie-Weiss law above 100 K)."], "ground_state": {"method": "r²SCAN", "program": "dft", "energy_above_hull_meV_per_atom": 0, "magnetic_order": "antiferromagnetic"}, "notes_on_the_results": {"notes": ["All of one atom's couplings add up to: Ru +10.0 meV. In such a sum each counts as positive where it favours this order. In the model, parallel spins lie 19 meV per spin above this order, with the structure held.", "Cooled in UppASD, the model ends in a spiral or canted state, 1.3 meV per spin below this order. That gain is 20.5% of the cooled state's energy. In that state the Ru–Ru pairs at 5.13 Å that are parallel in this order have a mean cosine of −0.31, and the Ru–Ru pairs at 5.13 Å that are opposed in this order have a mean cosine of −0.59.", "In a classical Monte Carlo (UppASD) the cooled state orders at 23 K, against 48 K in mean field. Since that state isn't the collinear order that was calculated, neither of its temperatures is given as a value.", "The remaining notes are on the crystal's structure and ground state.", "Without a U, the gap in r²SCAN of a compound with moments on an open d shell can be several times too narrow.", "The ground state leaves out spin–orbit coupling, which is strong on Ru, and can change or remove the moments, and with them the order and any gap."]}, "run_times": {"this_property": ["r²SCAN single point, 6 runs (24 atoms, spin-polarised): from 25 s to 33 s (both of those: 48 k-points) on 4 vCPUs (Intel Xeon), summing to 2.8 min.", "r²SCAN single point, 4 runs (24 atoms, 48 k-points, spin-polarised): 5 to 14 s each on 16 vCPUs, summing to 44 s.", "UppASD, classical Heisenberg Monte Carlo temperature scan with the model's ground state (2 spins and 14 couplings per cell, supercells of some thousands of spins): 29 s on 16 vCPUs (AMD EPYC).", "Together these used 31 vCPU-minutes."]}}